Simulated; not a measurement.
{"material": "amorphous In₃₇Sn₃₆Zn₂₇ oxide", "nominal_atomic_percent": {"In": 14.54, "O": 60.71, "Sn": 14.15, "Zn": 10.61}, "how_its_cells_were_made": "The learned potential PET-MAD-S 1.6 cooled 6 melts of about 99 atoms (starting temperature 3400 to 4000 K) at 75 to 87 K/ps, with its pressure corrected to DFT's, to 45% of their starting temperature, and then to 300 K in a few ps. VASP, in r²SCAN+rVV10 without spin, then relaxed each glass's atoms and volume at 0 K. Springs kept the hot anions from pairing. So fast a quench leaves more disorder than a real glass has, and the composition may really crystallise or unmix.", "cell": "Number 4 of 6. One cell's values scatter about the glass's.", "atoms_in_the_cell": {"In": 16, "O": 63, "Sn": 14, "Zn": 11}, "structure": {"method": "A learned potential's quench, last relaxed in r²SCAN+rVV10 by our DFT code.", "cubic_cell_side_angstrom": 10.98, "positions_angstrom": {"In": [[6.75, 5.83, 6.81], [6.22, 8.79, 7.35], [0.21, 7.78, 3.42], [6.91, 9.78, 10.72], [1.97, 8.62, 6.43], [1.62, 0.27, 8.44], [3.97, 0.13, 5.18], [9.9, 2.24, 3.19], [5.43, 0.9, 8.08], [2.12, 5.18, 4.25], [10.97, 3.73, 8.85], [9.42, 8.23, 6.25], [3.9, 8.47, 9.62], [6.07, 1.26, 2.65], [5.87, 4.05, 10.39], [4.33, 7.38, 4.58]], "O": [[3.32, 9.17, 4.89], [2.23, 6.93, 8.94], [6.72, 10.71, 3.91], [1.49, 4.01, 10.38], [2.23, 7.05, 3.17], [7.65, 1.27, 7.22], [8.38, 0.13, 10.07], [2.42, 3.87, 2.41], [9.93, 9.86, 1.75], [3.63, 1.19, 9.42], [9.25, 2.62, 9.35], [7.16, 6.02, 2.81], [0.72, 10.34, 10.19], [2.14, 1.3, 1.06], [0.22, 5.88, 4.69], [4.58, 1.89, 6.4], [3.19, 7.17, 0.3], [10.44, 3.88, 1.9], [7.5, 8.86, 1.63], [5.87, 0.37, 0.77], [6.96, 3.81, 6.15], [9.11, 8.33, 10.08], [0.68, 0.91, 3.29], [2.76, 6.7, 5.94], [8.69, 3.94, 3.77], [10.98, 2.86, 5.08], [2.0, 0.66, 5.95], [3.55, 9.79, 0.38], [4.64, 2.75, 0.81], [4.77, 7.36, 8.0], [4.01, 0.87, 3.21], [2.77, 9.59, 8.07], [4.36, 5.3, 3.96], [8.97, 8.53, 4.12], [5.65, 10.01, 9.05], [10.26, 5.67, 9.4], [8.21, 1.16, 2.1], [1.36, 9.28, 2.15], [2.89, 3.33, 4.97], [10.01, 6.7, 2.08], [1.51, 4.77, 7.42], [1.41, 2.29, 8.22], [5.67, 3.11, 3.5], [6.2, 7.47, 5.51], [10.72, 0.05, 7.31], [5.23, 5.37, 0.94], [9.29, 0.47, 4.51], [10.54, 1.59, 0.77], [4.8, 5.0, 6.66], [3.98, 4.63, 9.35], [9.54, 4.0, 7.2], [8.69, 6.24, 5.68], [7.23, 4.93, 8.85], [8.16, 9.72, 6.88], [7.77, 7.36, 7.87], [5.91, 7.92, 10.58], [4.88, 8.0, 2.6], [0.03, 8.11, 7.6], [0.34, 9.14, 5.12], [7.72, 3.52, 0.74], [5.54, 10.5, 6.4], [6.36, 2.43, 9.19], [7.95, 6.18, 0.4]], "Sn": [[0.62, 10.9, 1.2], [8.65, 1.82, 0.14], [4.98, 3.53, 5.37], [9.81, 4.56, 5.31], [8.78, 5.0, 1.94], [6.25, 7.11, 1.36], [8.46, 6.48, 9.5], [3.07, 8.37, 1.82], [3.96, 0.79, 0.4], [0.17, 0.23, 5.28], [3.38, 5.82, 7.72], [7.83, 3.12, 7.91], [4.42, 4.16, 2.27], [8.43, 10.17, 3.02]], "Zn": [[9.33, 8.11, 1.0], [1.01, 3.17, 1.03], [7.65, 7.13, 4.22], [2.44, 5.65, 10.54], [2.91, 3.02, 9.31], [10.7, 9.03, 9.29], [1.63, 2.8, 6.33], [2.38, 1.97, 3.27], [8.95, 0.12, 8.16], [7.39, 0.14, 5.68], [0.55, 6.36, 8.1]]}}, "density": {"method": "The volume that VASP's r²SCAN+rVV10 gave after the learned potential's quench.", "known_error": "It was 4% from the measured density (root mean square) in 45 oxide glasses and dense films.", "g_per_cm3": 6.56}, "thermal_conductivity": {"method": "Calculated by the harmonic theory of Allen and Feldman, in r²SCAN+rVV10 without spin, by our plane-wave PAW DFT code. That relaxed the cell's atoms again at its volume, to 0.003 eV/Å, and found its force constants by perturbation theory, at 500 eV and Γ. They were interpolated to 4×4×4 wavevectors, with the long-ranged forces of the Born charges. A mode's diffusivity sums its couplings to the others by the heat flux, and we gave that sum's delta function a Gaussian's standard deviation of 0.97 meV, which is four spacings of the lower half of the modes. The modes have Bose–Einstein statistics, and the structure is frozen at every temperature. Anharmonicity, the long free paths of sound waves, any electrons' heat and a film's interfaces are left out.", "known_error": "It usually reads low, and it failed its check on films. For about 55 bulk oxide glasses at room temperature, it gave a median 0.8 of the measured value, and 0.65 to 1.1 for eight in ten. About a quarter of those were measured as diffusivities, which we multiplied by our own heat capacities. For 19 oxide and nitride films the median was 0.8 too, but that range was 0.5 to 1.6, and it predicted the changes between one laboratory's films no better than assuming none. In–Zn and In–Ga–Zn oxides read 0.45 to 0.75, and no oxide of Hf or Zr could be checked. Other temperatures are nearly unchecked, and the cold values can be much lower still, as Si₃N₄'s was at 100 K.", "at_300_k_w_per_m_k": 0.798, "along_x_y_and_z_at_300_k_w_per_m_k": [0.746, 0.877, 0.77], "by_temperature_w_per_m_k": {"100 K": 0.454, "150 K": 0.593, "200 K": 0.687, "250 K": 0.753, "300 K": 0.798, "400 K": 0.852, "500 K": 0.882, "600 K": 0.899}}, "dielectric_response": {"method": "Perturbation theory in r²SCAN+rVV10 by our DFT code, on a shifted 2×2×2 mesh, with the ions' part from the harmonic modes at Γ. One soft mode can dominate that part in a cell.", "known_error": "These weren't themselves checked against measurements. In 356 oxide cells both constants were a median 2% above those of a method in VASP, whose static constant erred by about 25% against measured oxides. That one was 1.6 to 1.8 times too high for five of nine films with much La or Zr, and only 0.4 to 0.6 of the four highest measured constants, those of Nb₂O₅, SrTa₂O₆, LaLuO₃ and a bismuth borate.", "electronic_dielectric_constant": 4.36, "static_dielectric_constant": 15.3, "mean_born_charges_e": {"In": 3.34, "O": -2.11, "Sn": 4.03, "Zn": 2.12}}, "run_times": ["r²SCAN+rVV10 relaxation, perturbation theory with a field and Allen–Feldman sums in our DFT code (104 atoms): 765 s on 16 vCPUs (AMD EPYC)."]}